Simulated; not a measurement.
{"material": "amorphous SiO₂/largely crystalline HfO₂ with an oxide layer of 75% C and 25% Ag", "family": "dipole layers between amorphous silica and largely crystalline hafnia", "design": {"dopant": "C", "codopant": "Ag", "share": 25}, "added_cations_1e14_per_cm2": {"Ag": 1.81, "C": 5.44}, "method": "Learned potentials made this structure. NEP89 quenched the two films, and PET-MAD relaxed them, and then, with every mass set to 25 u, melted the middle of the stack at 5000 K, held it at 3200 K for 4.5 ps, cooled it to 1400 K in 9 ps and then to 100 K, and relaxed it. r²SCAN at 500 eV (PAW, Γ point, dipole correction) then relaxed it for up to 12 steps, towards 0.12 eV/Å. Atoms tagged 0 stayed where the potentials put them, and those tagged 2 moved as one body. The undoped stacks' and crystalline oxides' values were calculated beforehand in the DFT code, with the same PAW files. A threshold shift is the vacuum step of a blank, which is the same stack with a layer of HfO₂, less this stack's. In trials with C alone, no chain of bonds joined the silica to the hafnia in 12 of 16 cells. The shift of such a cell is that of two separate faces with the oxide between them, and not of a bonded gate stack. About half of the carbon was free CO₂.", "check_against_measurements": "This method missed its check: for six elements, differences between mean shifts were 0.32 V off, where 0.25 was allowed and predicting no change gives 0.44. That supports a large change's direction, and not its size. The other quantities are unchecked. No measured shift was compared for Ag. No measured shift was compared for C.", "limits": "There is no silicon channel, gate metal or fixed charge, and the layer was put at the interface by hand. The potentials have no explicit long-range electrostatics. PET-MAD's energies favour large dipoles more than r²SCAN's do, so it probably exaggerates differences between layers. The slab's free faces can set its gap. The melt's height is fixed by an assumed volume for each oxide, which the added thickness mostly repeats.", "note": "This is one small glass. Its step scatters from glass to glass by 0.6 to 1.2 V, depending on the layer, so only the mean of many is a prediction. A state's shares are as the DFT code divides it among the atoms, and another division would give other shares.", "zero_of_the_shifts": "The blank only adds HfO₂ to HfO₂, which should shift nothing, yet its vacuum step lies 0.26 ± 0.05 V from that of the stack with no layer, for an unknown cause. So the zero of these shifts is unsure by about that much, and those from the blank were mostly more negative than the measured ones.", "threshold_shift_of_all_cells_V": {"mean": -0.97, "standard_error": 0.121, "cells": 117, "mean_from_the_stack_with_no_layer": -0.696}, "r2SCAN": {"vacuum_step_hafnia_less_silica_eV": -1.912, "slab_gap_eV": 3.114, "highest_filled_state_shares": {"Si": 0.01, "O": 0.34, "Hf": 0.02, "C": 0.01, "Ag": 0.63}, "lowest_empty_state_shares": {"Si": 0.0, "O": 0.39, "Hf": 0.6, "C": 0.0, "Ag": 0.0}, "threshold_shift_V": 0.285, "largest_force_left_eV_per_angstrom": 2.333, "dopants": {"Ag": {"effective_coordination_number": 3.86, "oxygen_bond_angstrom": 2.42, "share_of_its_oxygens_on_Si": 0.12, "share_of_its_oxygens_on_Hf": 0.75}, "C": {"effective_coordination_number": 2.25, "oxygen_bond_angstrom": 1.197, "share_of_its_oxygens_on_Si": 0.0, "share_of_its_oxygens_on_Hf": 0.36}}, "Si_O_Si_bridges": 48, "oxygens_on_one_Si": 1, "O_O_bonds": 0}, "structure_from_the_learned_potentials": {"cell_angstrom": [10.5, 10.5, 30.0], "elements": "Si Si O O Si O O Si O Si Si Si O O O O Si Si O O O O Si O O O O O Si O Si O O O O O Si O Si O Si O O O O O O O O O Si O Si Si Si Si O Si O O O O O Si Si O O O O O O Si O O O O O O Hf O O O O O Hf O O Hf O Hf O O Hf O O O Hf Hf O Hf Hf O O Hf O O O O Hf Hf O Hf Hf Hf O O O O Hf O O O O O O O Hf O Hf Hf O O Hf O O O O Hf Hf Hf O Hf O O O C Ag O C C O C O O C Ag O O O O O O O O C", "tags": "100111101110010111010010101001011010100111000111111010001110000100111010112212212112222221111121121222211212222121211112221111112122212121211122111111111111111111111", "positions_angstrom": [[7.288, 4.088, 12.145], [10.06, 7.42, 6.364], [2.42, 7.739, 7.502], [3.632, 8.162, 9.851], [0.056, 0.959, 13.178], [0.586, 3.36, 9.564], [6.219, 5.874, 9.94], [6.4, 3.985, 6.91], [5.492, 10.212, 10.506], [2.618, 1.604, 11.917], [7.608, 1.173, 12.532], [7.18, 6.887, 6.057], [9.618, 8.591, 7.416], [4.184, 1.328, 12.18], [2.889, 2.609, 8.426], [0.644, 9.418, 10.061], [0.678, 3.371, 11.195], [7.531, 4.968, 9.545], [6.654, 5.325, 5.968], [0.221, 4.877, 11.603], [2.307, 5.9, 5.706], [6.117, 7.909, 5.327], [5.047, 5.349, 10.962], [0.992, 3.598, 6.9], [4.188, 4.323, 10.051], [8.722, 7.001, 5.498], [9.929, 7.45, 11.624], [6.251, 1.048, 8.474], [8.091, 9.01, 7.78], [5.756, 4.628, 12.242], [3.432, 8.661, 8.352], [2.232, 0.847, 10.544], [1.776, 1.008, 13.127], [0.709, 1.144, 8.348], [7.558, 3.723, 10.588], [4.889, 4.062, 7.48], [9.488, 5.902, 11.387], [2.571, 5.163, 8.181], [4.986, 8.916, 5.952], [1.942, 7.918, 11.836], [1.538, 0.096, 9.311], [0.193, 9.696, 12.758], [0.806, 8.001, 5.46], [0.138, 6.085, 7.124], [6.625, 2.439, 6.329], [6.333, 0.223, 12.977], [7.647, 1.07, 10.894], [8.324, 5.346, 12.449], [10.35, 2.182, 11.963], [8.867, 5.833, 9.873], [3.496, 7.944, 11.436], [2.778, 10.134, 8.345], [0.534, 8.676, 11.545], [1.266, 2.675, 8.235], [3.678, 4.028, 8.546], [6.469, 0.862, 6.849], [4.171, 6.5, 11.675], [5.032, 10.456, 12.038], [7.412, 2.737, 12.992], [7.447, 4.266, 8.109], [7.717, 10.283, 6.793], [4.834, 8.659, 7.558], [3.55, 8.438, 5.265], [6.825, 0.246, 9.774], [1.484, 5.181, 6.955], [7.299, 7.582, 7.543], [2.232, 3.174, 11.683], [7.793, 9.532, 9.273], [8.886, 0.605, 13.262], [5.354, 0.035, 5.924], [4.208, 9.088, 12.369], [2.321, 7.546, 5.887], [1.798, 8.095, 17.347], [8.12, 6.714, 18.669], [3.574, 4.364, 24.684], [6.02, 7.858, 24.731], [7.68, 0.891, 21.209], [6.339, 6.106, 22.919], [7.456, 0.858, 23.199], [5.467, 6.107, 19.064], [3.618, 6.103, 22.723], [8.211, 4.424, 20.848], [2.384, 7.84, 20.985], [8.873, 9.606, 22.722], [7.457, 4.357, 23.205], [8.827, 7.859, 24.68], [3.573, 0.859, 24.674], [2.208, 7.855, 23.201], [6.014, 0.854, 24.724], [9.014, 6.29, 20.489], [4.919, 0.773, 20.494], [0.093, 1.516, 14.757], [8.751, 9.705, 20.642], [2.845, 0.646, 16.35], [8.821, 0.86, 24.676], [4.953, 7.899, 20.859], [1.356, 7.6, 19.258], [10.121, 6.106, 24.308], [10.086, 8.231, 20.115], [2.208, 4.358, 23.205], [4.873, 9.604, 24.303], [6.338, 2.608, 22.917], [1.093, 9.607, 22.921], [3.958, 2.49, 20.706], [9.246, 7.394, 16.817], [6.018, 4.353, 24.735], [4.436, 8.373, 15.747], [8.867, 2.612, 22.723], [4.87, 6.105, 24.311], [2.204, 0.858, 23.204], [3.618, 2.614, 22.725], [6.202, 7.853, 19.215], [7.459, 7.856, 23.205], [1.545, 4.285, 19.031], [1.089, 6.106, 22.914], [7.606, 10.114, 18.966], [2.713, 6.011, 19.012], [7.637, 7.872, 20.955], [8.852, 2.459, 20.584], [8.825, 4.364, 24.681], [3.621, 9.604, 22.719], [1.088, 2.607, 22.914], [8.814, 4.282, 15.872], [4.647, 9.046, 18.598], [10.102, 0.658, 20.582], [2.718, 2.522, 19.1], [1.189, 1.147, 19.486], [5.37, 6.265, 15.539], [10.12, 9.606, 24.31], [4.031, 5.927, 20.583], [0.77, 7.854, 24.731], [0.764, 0.858, 24.732], [4.87, 2.607, 24.31], [0.134, 2.997, 19.812], [0.768, 4.354, 24.731], [7.082, 7.949, 17.199], [3.577, 7.857, 24.673], [3.82, 9.628, 20.594], [10.119, 2.607, 24.308], [3.139, 9.494, 17.32], [6.968, 7.987, 11.938], [1.31, 1.92, 16.214], [6.344, 9.605, 22.911], [8.867, 6.108, 22.722], [6.195, 0.876, 17.743], [2.611, 4.849, 14.592], [6.491, 3.941, 18.887], [0.2, 5.825, 19.546], [7.142, 0.8, 18.482], [8.195, 7.381, 17.454], [2.502, 4.36, 21.047], [7.29, 7.982, 13.045], [2.247, 9.812, 19.167], [2.546, 3.692, 14.689], [9.577, 4.945, 15.311], [9.968, 8.572, 14.814], [7.84, 1.894, 18.855], [2.436, 0.868, 21.16], [0.471, 0.953, 17.677], [1.262, 3.725, 17.163], [5.057, 4.139, 20.66], [7.597, 7.966, 14.168], [2.696, 5.996, 14.497], [10.346, 5.599, 14.736], [4.924, 7.313, 15.646]]}, "structure_after_r2SCAN": {"cell_angstrom": [10.5, 10.5, 30.0], "elements": "Si Si O O Si O O Si O Si Si Si O O O O Si Si O O O O Si O O O O O Si O Si O O O O O Si O Si O Si O O O O O O O O O Si O Si Si Si Si O Si O O O O O Si Si O O O O O O Si O O O O O O Hf O O O O O Hf O O Hf O Hf O O Hf O O O Hf Hf O Hf Hf O O Hf O O O O Hf Hf O Hf Hf Hf O O O O Hf O O O O O O O Hf O Hf Hf O O Hf O O O O Hf Hf Hf O Hf O O O C Ag O C C O C O O C Ag O O O O O O O O C", "tags": "100111101110010111010010101001011010100111000111111010001110000100111010112212212112222221111121121222211212222121211112221111112122212121211122111111111111111111111", "positions_angstrom": [[7.309, 4.103, 12.147], [10.06, 7.42, 6.364], [2.42, 7.739, 7.502], [3.667, 8.132, 9.833], [0.01, 0.835, 13.049], [0.568, 3.345, 9.561], [6.234, 5.864, 9.945], [6.4, 3.985, 6.91], [5.53, 10.102, 10.476], [2.634, 1.628, 11.859], [7.544, 1.203, 12.497], [7.18, 6.887, 6.057], [9.618, 8.591, 7.416], [4.205, 1.337, 11.98], [2.889, 2.609, 8.426], [0.676, 9.28, 9.867], [0.672, 3.381, 11.189], [7.544, 4.968, 9.539], [6.654, 5.325, 5.968], [0.202, 4.874, 11.588], [2.307, 5.9, 5.706], [6.117, 7.909, 5.327], [5.06, 5.35, 10.963], [0.992, 3.598, 6.9], [4.176, 4.346, 10.049], [8.722, 7.001, 5.498], [9.937, 7.451, 11.568], [6.251, 1.048, 8.474], [8.091, 9.01, 7.78], [5.752, 4.575, 12.224], [3.432, 8.661, 8.352], [2.067, 0.784, 10.604], [1.874, 1.194, 13.232], [0.709, 1.144, 8.348], [7.594, 3.738, 10.595], [4.889, 4.062, 7.48], [9.484, 5.912, 11.366], [2.571, 5.163, 8.181], [4.986, 8.916, 5.952], [1.942, 7.839, 11.746], [1.512, 0.06, 9.274], [0.349, 9.826, 12.424], [0.806, 8.001, 5.46], [0.138, 6.085, 7.124], [6.625, 2.439, 6.329], [6.272, 0.27, 12.964], [7.55, 1.146, 10.863], [8.316, 5.383, 12.435], [10.383, 2.18, 11.992], [8.878, 5.834, 9.848], [3.51, 7.927, 11.419], [2.778, 10.134, 8.345], [0.565, 8.628, 11.387], [1.266, 2.675, 8.235], [3.678, 4.028, 8.546], [6.469, 0.862, 6.849], [4.249, 6.525, 11.71], [5.028, 10.438, 11.978], [7.467, 2.762, 13.016], [7.447, 4.266, 8.109], [7.717, 10.283, 6.793], [4.834, 8.659, 7.558], [3.55, 8.438, 5.265], [6.823, 0.231, 9.755], [1.484, 5.181, 6.955], [7.299, 7.582, 7.543], [2.247, 3.192, 11.615], [7.85, 9.565, 9.269], [8.85, 0.529, 13.068], [5.354, 0.035, 5.924], [4.142, 9.125, 12.346], [2.321, 7.546, 5.887], [2.506, 7.503, 16.642], [8.776, 6.164, 17.995], [4.264, 3.801, 23.967], [6.71, 7.296, 24.015], [8.384, 0.319, 20.482], [7.029, 5.544, 22.203], [8.146, 0.296, 22.483], [6.098, 5.595, 18.35], [4.308, 5.541, 22.006], [8.9, 3.861, 20.121], [3.076, 7.238, 20.255], [9.563, 9.043, 22.006], [8.147, 3.795, 22.489], [9.517, 7.296, 23.964], [4.263, 0.297, 23.958], [2.898, 7.293, 22.484], [6.705, 0.291, 24.008], [9.719, 5.733, 19.786], [5.616, 0.229, 19.78], [0.055, 0.928, 14.73], [9.482, 9.146, 19.933], [3.507, 0.021, 15.608], [9.511, 0.298, 23.959], [5.623, 7.351, 20.186], [2.029, 7.014, 18.535], [10.811, 5.544, 23.592], [10.787, 7.63, 19.448], [2.898, 3.795, 22.489], [5.563, 9.042, 23.586], [7.028, 2.046, 22.2], [1.783, 9.044, 22.205], [4.656, 1.946, 19.988], [9.977, 7.267, 16.392], [6.708, 3.791, 24.018], [5.108, 7.544, 15.17], [9.557, 2.049, 22.006], [5.56, 5.542, 23.594], [2.895, 0.296, 22.487], [4.308, 2.052, 22.008], [6.854, 7.322, 18.573], [8.149, 7.293, 22.488], [2.219, 3.695, 18.285], [1.779, 5.543, 22.197], [8.404, 9.54, 18.224], [3.382, 5.419, 18.278], [8.326, 7.323, 20.258], [9.551, 1.896, 19.856], [9.515, 3.801, 23.964], [4.311, 9.041, 22.002], [1.778, 2.044, 22.197], [9.043, 3.711, 16.093], [5.34, 8.53, 17.914], [10.82, 0.096, 19.884], [3.427, 1.97, 18.393], [1.898, 0.585, 18.765], [6.172, 5.488, 15.094], [10.81, 9.043, 23.594], [4.681, 5.377, 19.866], [1.46, 7.292, 24.014], [1.454, 0.296, 24.016], [5.56, 2.044, 23.593], [0.823, 2.429, 19.07], [1.458, 3.792, 24.014], [7.718, 7.408, 16.56], [4.267, 7.295, 23.957], [4.5, 9.096, 19.867], [10.809, 2.045, 23.591], [3.836, 8.894, 16.587], [7.154, 8.171, 11.868], [1.951, 1.274, 15.418], [7.034, 9.042, 22.195], [9.557, 5.546, 22.006], [7.038, 0.264, 16.914], [3.505, 4.078, 14.395], [7.201, 3.454, 18.079], [0.862, 5.237, 18.791], [7.938, 0.218, 17.712], [8.873, 6.966, 16.886], [3.174, 3.795, 20.33], [7.65, 8.225, 12.918], [2.942, 9.241, 18.446], [3.709, 2.936, 14.34], [9.821, 4.112, 15.352], [10.11, 9.421, 15.64], [8.587, 1.314, 18.129], [3.139, 0.298, 20.445], [1.219, 0.291, 16.977], [1.966, 3.043, 16.433], [5.74, 3.596, 19.915], [8.126, 8.258, 13.975], [3.293, 5.219, 14.456], [10.584, 4.52, 14.615], [5.651, 6.509, 15.148]]}, "run_times": ["melt and quench of 2 cells with the learned potential PET-MAD, 64 runs (165 atoms): 2,186 to 5,695 s each on 4 vCPUs (AMD EPYC, Intel Xeon).", "r²SCAN relaxation, 126 runs (165 atoms): 220 to 1,682 s each on 16 vCPUs (AMD EPYC, Intel Xeon).", "HSE06 single point, 4 runs (165 atoms): 579 to 944 s each on 16 vCPUs (AMD EPYC, Intel Xeon)."]}